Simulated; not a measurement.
{"formula": "HfPt4Cu3", "space_group": "I4/mmm", "property": "relaxed structure and formation energy", "method": {"name": "r²SCAN", "program": "our DFT code", "known_error": "On alloys and other crystals with few anions or none in our tests, it missed measured formation enthalpies by 0.05 eV per atom and volumes by 1.5% on average. Its competing phases and elements may have used any of our builds. Put on one zero, their energies agreed within 0.13 meV per atom in nine of ten, but about one magnetic run in fifty ended in another state."}, "notes": ["A learned potential took the relaxation's first steps, and DFT finished it. No distortion of lower symmetry was looked for, except any that an order of spins or orbitals brings, so the crystal may be unstable against one.", "The values with spin–orbit coupling rest on a further run, with no atom moved. All the others leave it out. In our tests on six compounds, our DFT code and VASP differed by 0.01 eV per atom on average in the coupling's effect on the formation energy.", "The hull is built from a list of measured and predicted phases of these elements, in the same method. Most of those were relaxed by a learned potential and then loosely by DFT, which in a few left the potential's cell as it was.", "In our tests the cohesive energies of 22 transition metals missed by 0.4 eV per atom on average, and a compound carries its elements' errors in proportion.", "The states at the Fermi level are averaged over about 0.1 eV.", "A label such as Cu1 counts that element's sites, in the structure's order.", "The formation energy is relative to hcp Hf, fcc Pt and fcc Cu.", "Our list of phases has no other structure of this formula, so none was compared."], "values": {"formation_energy_eV_per_atom": -0.584, "energy_above_hull_meV_per_atom": 69, "cohesive_energy_eV_per_atom": 5.68, "band_gap_eV": 0.0, "states_at_fermi_level_per_eV_per_atom": 0.4, "unenhanced_sommerfeld_coefficient_mJ_per_K2_per_mol_of_atoms": 0.93, "density_g_per_cm3": 16.5, "volume_Å3_per_atom": 14.46, "magnetic_order": "none", "formation_energy_with_spin_orbit_eV_per_atom": -0.566, "band_gap_with_spin_orbit_eV": 0.0, "states_at_fermi_level_with_spin_orbit_per_eV_per_atom": 0.38, "dimensions_of_bonding": 3, "is_polar": false, "nearest_neighbours_Å": {"Pt–Cu": 2.63, "Hf–Pt": 2.74}, "neighbours": {"Hf": "8 Pt at 2.74 Å and 4 Cu at 2.82 Å [cuboctahedron]", "Pt": "6 Cu (2 at 2.63, 2 at 2.68 and 2 at 2.74 Å), 2 Hf at 2.74 Å and 4 Pt at 2.82 Å [cuboctahedron]", "Cu1": "8 Pt at 2.74 Å and 4 Hf at 2.82 Å [cuboctahedron]", "Cu2": "8 Pt (4 at 2.63 and 4 at 2.68 Å) and 4 Cu at 2.82 Å [cuboctahedron]"}, "shortest_distances_of_other_pairs_Å": {"Hf–Hf": 3.99}, "lowest_mixture_of_other_formulas": [{"formula": "PtCu3", "space_group": "Pm-3m", "share_of_atoms": 0.5, "formation_energy_eV_per_atom": -0.158, "structure_is_from": "the Materials Project"}, {"formula": "HfPt3", "space_group": "P6_3/mmc", "share_of_atoms": 0.5, "formation_energy_eV_per_atom": -1.15, "structure_is_from": "the Materials Project"}], "energy_above_that_mixture_meV_per_atom": 69}, "structure": {"cell": {"a": 3.991, "c": 14.529}, "sites": [["Hf", "2a", 0, 0, 0], ["Pt", "8g", 0, 0.5, 0.1291], ["Cu", "2b", 0, 0, 0.5], ["Cu", "4e", 0, 0, 0.2527]], "relaxed_in": "r²SCAN", "before_relaxation": {"source": "a calculated one from the Alexandria database", "space_group": "I4/mmm", "cell": {"a": 4.017, "c": 14.757}, "sites": [["Hf", "2a", 0, 0, 0], ["Pt", "8g", 0, 0.5, 0.1283], ["Cu", "2b", 0, 0, 0.5], ["Cu", "4e", 0, 0, 0.2526]]}}, "notes_on_the_results": {"notes": ["No lower state came from starting with parallel spins."]}, "run_times": {"relaxation_and_ground_state": ["The learned potential PET-MAD, first guess at the structure, which DFT may not use (8 atoms): 16 s on 4 vCPUs (AMD EPYC).", "Our DFT code, r²SCAN single point, 5 runs (8 atoms): from 9 s (400 k-points, spin-polarised, light settings) to 26 s (800 k-points) on 4 vCPUs (Intel Xeon), summing to 87 s.", "Our DFT code, r²SCAN relaxation (8 atoms, 400 k-points, 5 steps): 25 s on 4 vCPUs (Intel Xeon).", "Our DFT code, r²SCAN single point with band energies (8 atoms, 400 k-points, bands at 172 k-points): 31 s on 4 vCPUs (Intel Xeon).", "Our DFT code, r²SCAN single point with density of states (8 atoms, 144 k-points, 1,152-point k-mesh for the density of states): 10 s on 4 vCPUs (Intel Xeon).", "Our DFT code, r²SCAN+SOC single point with density of states (8 atoms, 144 k-points, 1,152-point k-mesh for the density of states): 27 s on 16 vCPUs (Intel Xeon).", "Together these used 18 vCPU-minutes."]}}